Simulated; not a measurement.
{"formula": "Bi3ScO6", "space_group": "R-3", "property": "point defect", "of": {"defect": "O vacancy", "site": ["O", "18f", 0.0533, 0.1965, 0.3928]}, "method": {"name": "HSE06 supercell at one k-point, with the atoms held where r²SCAN left them after a search in PBEsol, and corrected for its size", "program": "VASP 6.6.1, with our DFT code for the band gap and the permittivities, and pydefect 0.10.1 for the correction", "known_error": "Seven anion vacancies' levels were 0.5 eV from measured ones on average."}, "notes": ["In such a compound of Bi, HSE06's gap may be too wide as well as too narrow, and the levels' depths err with it.", "The remaining notes are on the crystal's structure and ground state.", "With spin–orbit coupling a gap in r²SCAN is usually too narrow, so it needn't be nearer the real one than the gap without."], "caution": "Some of these results are doubtful; see the notes after them.", "values": {"host_band_gap_eV": 3.46, "stable_charges": [2, 0], "further_charges_may_be_stable": true, "transition_levels": [{"charges": "+2/0", "above_valence_band_eV": 2.1, "below_conduction_band_eV": 1.36}]}, "structure": {"cell": {"a": 10.219, "c": 10.647}, "sites": [["Bi", "18f", 0.0488, 0.2577, 0.2023], ["Sc", "3a", 0, 0, 0], ["Sc", "3b", 0, 0, 0.5], ["O", "18f", 0.0213, 0.1723, 0.8767], ["O", "18f", 0.0533, 0.1965, 0.3928]], "relaxed_in": "r²SCAN", "starting_structure": "a calculated one from the Alexandria database"}, "ground_state": {"method": "r²SCAN", "program": "our DFT code", "energy_above_hull_meV_per_atom": 59, "magnetic_order": "none"}, "notes_on_the_results": {"notes": ["Charges from +2 to 0 were calculated, in a supercell of 60 atoms whose images lie 10.2 Å apart. There, at one mean-value k-point, away from Γ, VASP relaxed eight defect structures with PBEsol, and then, with r²SCAN, the best at each charge that the defect held. A relaxation stops, often at its first step in the second functional, once it is predicted to gain under 4 meV more in the first or 8 meV in the second, and that gain is counted. One that runs out of steps may have up to 50 meV left. The size correction (after Kumagai and Oba) uses a static permittivity of 19 to 36 by axis. Of two sites it is on the one that is lowest at a charge of +2, by 0.03 eV in PBEsol. Its other charges were started only there, and on another site its levels may differ.", "VASP then ran HSE06 on three of the defect's structures and on the perfect cell, with the atoms held. Those are the states that were stable in r²SCAN or might become so, and the hybrid hasn't tested any other charge. The valence-band top is the perfect cell's highest level, moved by r²SCAN's step from its k-point to the true top, and the gap of 3.5 eV is HSE06's by our DFT code. These values leave out spin–orbit coupling, which narrows the ground state's gap by 0.24 eV.", "As the Fermi level rises through the gap, the defect's charge goes from +2 to 0. (+2/0) lies 2.10 eV above the valence-band top and 1.36 eV below the conduction-band bottom. It takes more than one electron at once (negative U), and there the charge +1 lies 0.15 eV higher. No negative state was found to be stable in the gap.", "Counting from the valence-band top, the study from r²SCAN's energies, in the same gap, has (+2/0) at 2.08 eV.", "At a charge of +2, its 2 nearest Bi (at first 2.13 to 2.40 Å away) move by up to 0.2 Å outwards, and its nearest Sc (at first 2.13 Å away) moves about 0.3 Å outwards. At a charge of 0, its 2 nearest Bi (at first 2.13 to 2.40 Å away) move about 0.05 Å inwards, and its nearest Sc (at first 2.13 Å away) moves about 0.2 Å outwards.", "No run was made at a negative charge, since the search stops where PBEsol shows no level of the defect's own for more electrons, so such a state isn't ruled out.", "The remaining notes are on the crystal's structure and ground state.", "Without spin–orbit coupling, a wide gap in r²SCAN of an oxide of Bi is typically within about 10% of the measured edge of absorption."]}, "run_times": {"this_property": ["Our DFT code, r²SCAN single point (20 atoms, 54 k-points): 15 s on 4 vCPUs (Intel Xeon 6975P-C).", "Our DFT code, HSE06 single point with band energies (20 atoms, 54 k-points, bands at 1 k-point): 1.8 min on 16 vCPUs (AMD EPYC).", "Our DFT code, r²SCAN single point with band energies (20 atoms, 81 k-points, bands at 4 k-points): 17 s on 4 vCPUs (AMD EPYC).", "Our DFT code, r²SCAN DFPT Γ-point phonons, permittivity and Born charges with their ground state (20 atoms, 54 k-points, further k-points of its own for the field's response): 67 s on 16 vCPUs (AMD EPYC).", "pydefect, finite-size charge corrections, 9 runs: 2 s each on 4 vCPUs (AMD EPYC), summing to 18 s.", "Its runs, timed or not, include those on the perfect crystal, and the semilocal search for the defect's structures."]}}